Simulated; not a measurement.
{"formula": "Zr3CoAu", "space_group": "C2/m", "property": "Mössbauer parameters", "of": {"nucleus": "197Au"}, "method": {"name": "r²SCAN", "program": "dft", "known_error": "Those of linear gold(I) were 11 to 38% too small, and those of square-planar gold(III) up to 1.9 mm/s off, most of all where the measured one is near zero."}, "notes": ["Spin–orbit coupling is left out, which can move the gradients at and beside Au. In our tests it moved some heavy elements' by next to nothing, and Bi's in Bi₂Se₃ by over half.", "The line was fitted to shifts from −1.47 to +2.45 mm/s, so one outside that range may be further off.", "The remaining notes are on the crystal's structure and ground state.", "r²SCAN puts the magnetic metals Cr, Fe and Co too low in energy beside many of their compounds, so one that has been made can seem unstable, most of all where that element is among its competing phases."], "structure": {"cell": {"a": 9.205, "b": 6.16, "c": 7.801, "beta": 116.38}, "sites": [["Zr", "4i", 0.0259, 0, 0.224], ["Zr", "4i", 0.2928, 0, 0.6993], ["Zr", "4i", 0.3094, 0, 0.1159], ["Co", "4g", 0, 0.2983, 0], ["Au", "4h", 0, 0.2807, 0.5]], "relaxed_in": "r²SCAN", "starting_structure": "a calculated one from the Alexandria database"}, "values": {"sites": {"Au": {"isomer_shift_mm_per_s": null, "quadrupole_splitting_mm_per_s": 0.54, "Vzz_1e21_V_per_m2": 4.82, "asymmetry": 0.61, "Vzz_axis": "at 90° to its shortest bond (to Au)"}}}, "ground_state": {"method": "r²SCAN", "program": "dft", "energy_above_hull_meV_per_atom": 132, "magnetic_order": "none"}, "notes_on_the_results": {"notes": ["The parameters are for atoms at rest. Velocities are for the γ ray of 77.3 keV. The splitting has the sign of eQVzz, for the ground level's tabulated quadrupole moment Q of +547 mb (Stone, IAEA, INDC(NDS)-0833, 2021).", "At Au the isomer shift comes out as +5.85 mm/s.", "By Löwdin's projections in the DFT code, Au's d orbitals hold 9.55 electrons, and dxy + dx²−y² − (dxz + dyz)/2 − dz² is −0.01, with z along the axis of Vzz. These counts move charge from anions to cations, so they compare only between sites with like neighbours, and to about 0.03 electron. A positive imbalance makes Vzz more positive, but uneven p orbitals, which aren't counted, often outweigh it.", "The isomer shift is against a source in Pt, from the density at the nucleus by a straight line that is fitted to the measured shifts of 12 sites. It misses those by nearly a fifth of their range, so the shift isn't given as a value."]}, "run_times": {"this_property": ["r²SCAN single point with electric field gradients (10 atoms, 2,160 k-points): 2.0 min on 16 vCPUs (Intel Xeon).", "r²SCAN single point with electric field gradients on a coarser k-mesh as a check (10 atoms, 945 k-points): 2.1 min on 4 vCPUs (Intel Xeon).", "r²SCAN single point (10 atoms, 432 k-points): 25 s on 16 vCPUs (Intel Xeon).", "Together these used 47 vCPU-minutes."]}}